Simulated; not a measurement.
{"formula": "CaMg(CO3)2", "space_group": "R-3", "property": "lattice thermal conductivity", "of": {"temperature_K": 600}, "method": {"name": "the phonons' Boltzmann equation with three-phonon, four-phonon and isotope scattering, and wave-like tunnelling between branches, on forces from r²SCAN", "program": "The DFT code, phono3py 4.13 and FourPhonon 1.3, with our own scripts for the force constants", "known_error": "In our test of r²SCAN near 300 K on 7 crystals with such strongly damped phonons, it was typically a factor of 1.4 from the measured value, and mostly too low."}, "notes": ["The conductivity is a mean over directions, for the perfect lattice as it is at 0 K, whether or not that survives to this temperature.", "The force constants were fitted to the forces in 142 randomly displaced supercells, with Born charges found by perturbation theory with r²SCAN.", "The strongest bonds set the cubic forces' share, which says little of a loosely held atom.", "The carriers' medians are weighted by the heat that each mode carries, and that of the free path needn't be the product of the other two. These medians follow whichever modes still carry the heat, so more scattering can raise them.", "Branches are counted from the lowest at each wavevector.", "The phonons' mesh has 1,089 wavevectors, and a listed mode's share of the heat is that of all its equivalent wavevectors together. The modes nearest Γ also stand for the longer waves that the mesh misses, so their shares, and those of the lowest frequencies, depend on the mesh. The four-phonon rates are sampled at random, so the lifetime and share of a mode that is scattered mostly that way can be far off.", "Tunnelling between branches is in the conductivity, and is left out of the shares of the heat and of the medians.", "The grains' walls are taken to scatter every phonon. The values by axis within one grain have the bulk crystal's tunnelling.", "Wavevectors q are in the reciprocal axes of the conventional cell.", "The remaining notes are on the crystal's structure and ground state.", "The gap in r²SCAN is typically 20 to 30% too narrow, by our tests."], "caution": "Some of these results are doubtful; see the notes after them.", "structure": {"cell": {"a": 4.81, "c": 15.937}, "sites": [["Ca", "3a", 0, 0, 0], ["Mg", "3b", 0, 0, 0.5], ["C", "6c", 0, 0, 0.2427], ["O", "18f", 0.0342, 0.2826, 0.2437]], "relaxed_in": "r²SCAN", "starting_structure": "a measured one from the Crystallography Open Database"}, "values": {"conductivity_W_per_m_K": 3.5, "conductivity_by_axis_W_per_m_K": {"a": 3.7, "b": 3.7, "c": 3.0}, "isotopically_pure_conductivity_W_per_m_K": 3.5, "conductivity_in_100_nm_grains_W_per_m_K": 3.1, "conductivity_by_axis_within_one_100_nm_grain_W_per_m_K": {"a": 3.3, "b": 3.3, "c": 2.6}, "frequency_below_which_heat_is_carried_in_100_nm_grains_cm-1": {"50%": 104, "90%": 262}, "percent_of_heat_by_the_lowest_three_branches_in_100_nm_grains": 70, "lattice_thermal_diffusivity_mm2_per_s": 1.1, "isochoric_heat_capacity_MJ_per_m3_K": 3.2, "heat_carriers": {"median_free_path_nm": 7.6, "median_speed_km_per_s": 3.8, "median_lifetime_ps": 1.7, "percent_of_heat_capacity_that_carries_half_the_heat": 1.3}, "frequency_below_which_heat_is_carried_cm-1": {"50%": 97, "90%": 238}, "percent_of_heat_by_frequency_cm-1": {"0 to 50": 17, "50 to 100": 36, "100 to 150": 23, "150 to 200": 10, "200 to 250": 5, "250 to 300": 4, "300 to 350": 1, "over 350": 4}, "percent_of_heat_by_branch": {"1": 22, "2": 28, "3": 25, "4": 4, "5": 2, "6": 4, "7 to 30": 16}, "modes_that_carry_the_most_heat": [{"branch": 3, "at": "q = (1/11, 0, 0)", "equivalent_wavevectors": 6, "frequency_cm-1": 62, "speed_km_per_s": 8.4, "lifetime_ps": 5.9, "percent_of_heat": 5.5}, {"branch": 2, "at": "q = (1/11, 0, 0)", "equivalent_wavevectors": 6, "frequency_cm-1": 37, "speed_km_per_s": 5.4, "lifetime_ps": 9.5, "percent_of_heat": 3.7}, {"branch": 3, "at": "q = (0, 0, 1/3)", "equivalent_wavevectors": 2, "frequency_cm-1": 44, "speed_km_per_s": 6.3, "lifetime_ps": 16, "percent_of_heat": 2.9}, {"branch": 2, "at": "q = (1/11, 0, 1/3)", "equivalent_wavevectors": 6, "frequency_cm-1": 39, "speed_km_per_s": 4.1, "lifetime_ps": 14, "percent_of_heat": 2.7}, {"branch": 3, "at": "q = (0, 1/11, 1/3)", "equivalent_wavevectors": 6, "frequency_cm-1": 69, "speed_km_per_s": 7.2, "lifetime_ps": 3.9, "percent_of_heat": 2.3}, {"branch": 1, "at": "q = (1/11, 0, 1/3)", "equivalent_wavevectors": 6, "frequency_cm-1": 34, "speed_km_per_s": 4.0, "lifetime_ps": 10, "percent_of_heat": 1.9}, {"branch": 3, "at": "q = (1/11, 0, 1/3)", "equivalent_wavevectors": 6, "frequency_cm-1": 79, "speed_km_per_s": 7.8, "lifetime_ps": 2.7, "percent_of_heat": 1.9}, {"branch": 1, "at": "q = (0, 1/11, 1/3)", "equivalent_wavevectors": 6, "frequency_cm-1": 42, "speed_km_per_s": 4.3, "lifetime_ps": 8.1, "percent_of_heat": 1.7}], "heat_capacity_weighted_anharmonic_linewidth_percent_of_frequency": 4.2, "that_linewidth_without_four_phonon_scattering_percent": 2.6, "cubic_forces_at_classical_thermal_displacements_percent_of_harmonic": 18, "four_phonon_percent_of_heat_carrying_phonons_scattering": 25, "tunnelling_percent_of_conductivity": 17}, "ground_state": {"method": "r²SCAN", "program": "dft", "energy_above_hull_meV_per_atom": 0, "magnetic_order": "none"}, "notes_on_the_results": {"notes": ["The conductivity would be 42% higher without four-phonon scattering, and unchanged in the relaxation-time approximation.", "Our own correction for the longest sound waves, which phono3py's mesh samples poorly, gives 9% of the conductivity.", "Tunnelling isn't calculated again for the mean values without four-phonon scattering, with one isotope of each element and in grains, but is held at 0.60 W/(m K).", "By the fitted force constants, the lowest optical mode at Γ is 153 cm⁻¹, with 59% of its kinetic energy on O and 37% on Ca; and the lowest mode of the waves that double the cell, at q = (0, 1/2, 1), is 77 cm⁻¹, moving the atoms mostly perpendicular to c, with 48% of its kinetic energy on O, 34% on Ca and 11% on Mg.", "At 600 K its phonons are strongly damped. Heat then also shifts their frequencies, which is left out, and can change the value by a third or more.", "A separate calculation of its harmonic spectrum, by frozen waves, found no imaginary mode at its own wavevectors."]}, "run_times": {"this_property": ["Drawing of randomly displaced supercells: 2 s on 4 vCPUs (AMD EPYC).", "r²SCAN single point, 140 runs: from 7 s (30 atoms, 6 k-points) to 30 s (50 atoms, 9 k-points) on 4 vCPUs, summing to 37 min.", "r²SCAN single point, 6 runs (50 atoms, 12 k-points): 9 to 13 s each on 16 vCPUs (AMD EPYC), summing to 65 s.", "r²SCAN DFPT permittivity and Born charges with their ground state (10 atoms, 98 k-points, further k-points of its own for the field's response): 5 s on 16 vCPUs (AMD EPYC).", "phono3py and FourPhonon, phonon Boltzmann transport with three-phonon scattering and randomly sampled four-phonon processes, after a fit of force constants to given forces (10 atoms, 1,089 three-phonon q-points): 4.0 min on 16 vCPUs (AMD EPYC).", "Together these used 3.9 vCPU-hours."]}}